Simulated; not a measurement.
{"formula": "Ac2IF5", "space_group": "Immm", "property": "electric field gradients and quadrupole couplings", "method": {"name": "r²SCAN", "program": "dft", "known_error": "In our tests on 74 crystals, 83 quadrupole couplings of various elements lay typically 10% from the measured ones, and within 25% four times in five, though small ones can be far off."}, "notes": ["The gradients are for atoms at rest. Vzz is the tensor's principal value of largest size. A coupling is the size of eQVzz/h, for the isotope's tabulated quadrupole moment Q (Stone, IAEA, INDC(NDS)-0833, 2021). A site's number counts its element's sites in the structure's order.", "Spin–orbit coupling is left out, which can move the gradients at and beside I. In our tests it moved some heavy elements' by next to nothing, and Bi's in Bi₂Se₃ by over half.", "We haven't compared a gradient at Ac with measurement, so the known error doesn't cover it.", "The remaining notes are on the crystal's structure and ground state.", "The gap of a halide in r²SCAN is typically 25 to 35% too narrow, by our tests.", "With spin–orbit coupling a gap in r²SCAN is usually too narrow, so it needn't be nearer the real one than the gap without."], "caution": "Some of these results are doubtful; see the notes after them.", "structure": {"cell": {"a": 4.297, "b": 7.404, "c": 10.623}, "sites": [["Ac", "4i", 0, 0, 0.2772], ["I", "2b", 0, 0.5, 0.5], ["F", "2c", 0.5, 0.5, 0], ["F", "8l", 0, 0.3183, 0.1903]], "relaxed_in": "r²SCAN", "starting_structure": "a calculated one from the Alexandria database"}, "values": {"sites": {"Ac": {"Vzz_1e21_V_per_m2": 22.7, "asymmetry": 0.14}, "I": {"Vzz_1e21_V_per_m2": -14.1, "asymmetry": 0.88, "Vzz_axis": "along b (towards a neighbouring F)", "isotope": "127I", "quadrupole_coupling_size_MHz": 235, "highest_NQR_line_MHz": 63.5}, "F1": {"Vzz_1e21_V_per_m2": 3.48, "asymmetry": 0.11}, "F2": {"Vzz_1e21_V_per_m2": -1.84, "asymmetry": 0.13}}}, "ground_state": {"method": "r²SCAN", "program": "dft", "energy_above_hull_meV_per_atom": 38, "magnetic_order": "none"}, "notes_on_the_results": {"notes": ["By Löwdin's projections, I's p orbital along the axis of Vzz holds 1.83 electrons, and the two across it 1.74 each on average. These counts move charge from anions to cations, so they compare only between sites with like neighbours, and to about 0.03 electron. In our tests an imbalance of under 0.2 electron followed the gradient poorly.", "Where the asymmetry is near 1, Vzz's sign and axis say little."]}, "run_times": {"this_property": ["r²SCAN single point with electric field gradients (8 atoms, 288 k-points): 26 s on 4 vCPUs (Intel Xeon).", "r²SCAN single point (8 atoms, 288 k-points): 32 s on 4 vCPUs (Intel Xeon).", "Together these used 3.9 vCPU-minutes."]}}